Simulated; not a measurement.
{"formula": "CaNbF6", "space_group": "P-1", "property": "band gap and magnetic moments under pressure", "method": {"name": "r²SCAN, from cells of slightly less and more volume with the shape and atoms relaxed, at 0 K", "program": "dft", "known_error": "In our tests of r²SCAN on nine mostly stiff crystals without moments, the gap's dE/d ln V was on average 1.0 eV from the measured one and its dE/dP 7 meV per GPa, though a soft crystal's error per GPa can be many times that, and those tests say nothing of a magnet's slopes."}, "notes": ["The remaining notes are on the crystal's structure and ground state.", "The crystal's structure is within 0.1 Å of space group C2/m.", "r²SCAN can choose the wrong magnetic order, or give one to a crystal that really has none."], "caution": "Some of these results are doubtful; see the notes after them.", "values": {"gap_slope_with_pressure_meV_per_GPa": null, "gap_slope_with_log_volume_eV": null, "least_direct_gap_slope_with_log_volume_eV": null, "log_moment_slope_with_log_volume": null, "hydrostatic_bulk_modulus_GPa": null}, "structure": {"cell": {"a": 5.858, "b": 5.866, "c": 5.868, "alpha": 62.59, "beta": 62.58, "gamma": 62.62}, "sites": [["Ca", "1a", 0, 0, 0], ["Nb", "1h", 0.5, 0.5, 0.5], ["F", "2i", 0.2578, 0.7441, 0.2747], ["F", "2i", 0.2614, 0.2718, 0.7525], ["F", "2i", 0.2731, 0.7369, 0.7321]], "relaxed_in": "r²SCAN", "starting_structure": "a guess, made by putting other elements into another crystal's structure, and relaxing or resizing it with learned potentials"}, "ground_state": {"method": "r²SCAN", "program": "dft", "energy_above_hull_meV_per_atom": 28, "band_gap_eV": 0.69, "magnetic_order": "ferromagnetic", "kind_of_order_is_decided_in_this_method": false}, "notes_on_the_results": {"notes": ["Under pressure the structure rearranges, with atoms moving by up to 0.19 Å, so the numbers that follow may be far off, and don't count as results. With 2% less and more volume (steps of 0.02 in ln V), and the shape and atoms relaxed, in the same magnetic order, the pressure changes by +0.06 and −1.07 GPa, which is a bulk modulus of 28.3 GPa. Each 1% of volume changes a by 0.53%, b by 0.34% and c by 0.41%, and the angles too. The r²SCAN gap changes by +10 meV when squeezed and by +1 meV when stretched. Those make no single slope. The squeezed side alone gives a dE/d ln V of −0.51 eV and the stretched side 0.05, and neither counts as a result. The least direct gap changes by −30 meV when squeezed and by −1 meV when stretched. Those make no single slope. The squeezed side alone gives a dE/d ln V of 1.50 eV and the stretched side −0.06, and neither counts as a result. The integral of the spin density's size, which is 0.13 μB per atom, changes by −0.03% when squeezed and by +0.08% when stretched, so d ln m/d ln V is 0.03. The net moment doesn't change.", "Its elastic constants didn't settle whether the structure is mechanically stable, and these results are for it with its symmetry kept.", "The remaining notes are on the crystal's structure and ground state.", "The crystal's relaxation began in space group R-3 with 8 atoms in the primitive cell, and didn't keep that symmetry.", "The magnetic order is undecided, since the lowest states are too close to rank with confidence.", "The gap depends on the order: in r²SCAN and on the same k-points, another state, with opposed spins and no net moment, has a gap that is 0.05 eV wider.", "Without a U, the gap in r²SCAN of a compound with moments on an open d shell can be several times too narrow."]}, "run_times": {"this_property": ["r²SCAN relaxation in a fixed cell, 11 runs (16 atoms, 126 k-points, spin-polarised): from 54 s (1 step) to 2.6 min (13 steps) on 16 vCPUs (AMD EPYC), summing to 15 min.", "r²SCAN single point, 2 runs (8 atoms, 252 k-points, spin-polarised): 14 to 21 s each on 16 vCPUs (Intel Xeon).", "r²SCAN single point with band energies, 3 runs (8 atoms, 252 k-points, bands at 121 k-points, spin-polarised): 16 to 24 s each on 16 vCPUs, summing to 62 s.", "Together these used 4.4 vCPU-hours."]}}